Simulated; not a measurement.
{"formula": "Ca3PuN4", "space_group": "C2/m", "property": "refractive index and optical absorption", "method": {"name": "r²SCAN by independent particles, moved to HSE06's gap, without excitons, local fields, phonons or spin–orbit coupling", "program": "dft", "known_error": "In our test on PbTe, whose gap spin–orbit coupling nearly closes, this method falsely made it a solar cell of 28% efficiency."}, "notes": ["Spin–orbit coupling, which is left out, splits a partly filled f shell, and may change the gap and this spectrum markedly.", "The onsets share the error of HSE06's gap. We have no test on such magnets, and in our tests on four magnetic dioxides of actinides HSE06 missed the measured gap by 0.3 eV on average.", "The remaining notes are on the crystal's structure and ground state.", "A partly filled 5f shell has several states in r²SCAN, and a calculation can end in one that is up to 0.1 eV per atom above the lowest, with another gap and another ranking of the magnetic orders. An order of the 5f electrons can distort a crystal far more here than it really does: in our tests it strained a cubic one by 3.5%.", "r²SCAN puts the filled 5f levels of plutonium too high and the empty ones too low, so the real gap may be much wider than r²SCAN's.", "With spin–orbit coupling a gap in r²SCAN is usually too narrow, so it needn't be nearer the real one than the gap without.", "r²SCAN can choose the wrong magnetic order, or give one to a crystal that really has none."], "caution": "Some of these results are doubtful; see the notes after them.", "values": {"refractive_index_at_long_wavelengths": 2.65, "electronic_permittivity": 7.04, "refractive_index_at_589_nm": 2.93, "refractive_index_at_589_nm_by_polarisation": {"along c": 2.69, "perpendicular to the bc plane": 2.94, "along b": 3.15}, "birefringence_at_long_wavelengths": 0.096, "birefringence_at_589_nm": 0.462, "abbe_number": null, "onset_of_direct_absorption_at_1_per_μm_eV": 1.86, "onset_above_band_gap_eV": 0.9, "onset_of_direct_absorption_at_10_per_μm_eV": 1.94, "direct_absorption_at_589_nm_per_μm": 3.4, "efficiency_of_an_ideal_solar_cell_0.5_μm_thick_by_direct_absorption_percent": 10.9}, "structure": {"cell": {"a": 10.912, "b": 4.904, "c": 9.748, "beta": 116.52}, "sites": [["Ca", "4i", 0.2505, 0, 0.3778], ["Ca", "4i", 0.2517, 0, 0.8734], ["Ca", "4i", 0.4947, 0, 0.2482], ["Pu", "2a", 0, 0, 0], ["Pu", "2c", 0, 0, 0.5], ["N", "2b", 0, 0.5, 0], ["N", "2d", 0, 0.5, 0.5], ["N", "4i", 0, 0, 0.2789], ["N", "4i", 0.2013, 0, 0.6003], ["N", "4i", 0.2033, 0, 0.1021]], "relaxed_in": "r²SCAN", "starting_structure": "a calculated one, made by putting other elements into a structure from the Materials Project or the Crystallography Open Database and relaxing it with the learned potential PET-OMat"}, "ground_state": {"method": "r²SCAN", "program": "dft", "energy_above_hull_meV_per_atom": 0, "magnetic_order": "ferrimagnetic", "kind_of_order_is_decided_in_this_method": false}, "notes_on_the_results": {"notes": ["Spin–orbit coupling takes much of r²SCAN's gap, so this spectrum, which lacks it, may be far from the real one.", "Every transition is moved up by 0.83 eV, which makes the least direct gap 1.77 eV, as in HSE06. The band gap in HSE06 is 0.96 eV, and without a phonon or the flip of a spin nothing is absorbed between the two.", "The transition across r²SCAN's least direct gap, at Γ, is forbidden or nearly so: its Kane energy 2|p|²/m is under 0.01 eV. The first transition at that point whose mean Kane energy is 1 eV or more lies 2.59 eV higher.", "Some polarisation reaches 1 per μm at 1.82 eV, and at 2.18 eV all of them do, a spread of 0.36 eV. The first polarisation lies at 5° from c and the last along b, 90° apart.", "Up to 9 eV, the mean ε₂, smoothed by 0.1 eV, has peaks of 1.7 at 2.0 eV, 4.3 at 2.6 eV, 7.0 at 4.7 eV and 8.1 at 5.8 eV.", "Light of 589 nm lies above the direct gap, so the index there is the real part of a complex one, which we haven't tested and which can change fast with the wavelength. The mean index doesn't rise from 656 nm to 486, where it is 3.28 and 3.18, so it has no Abbe number.", "The mean indices, the absorption, its onsets and the efficiency are from n and k averaged over the three principal polarisations, whose permittivities are the eigenvalues of the complex tensor. The electronic permittivity is the mean of those eigenvalues in the static limit, and so needn't be the mean index squared. At 589 nm the three polarisations have indices of 2.69, 2.94 and 3.15, and coefficients 4πk/λ of 8.7, 1.1 and 0.45 per μm. The onsets that are given for single polarisations are for linear ones, which needn't be these. Where the polarisations differ much, a real film or powder can be far from their mean, depending on its grains' size and orientation.", "Sunlight (AM1.5G) offers 50.6 mA/cm² above the band gap of 0.96 eV, of which a film 500 nm thick on a mirror, with no reflection at its front, absorbs 18.4 by direct transitions. With only the radiative loss of a perfect absorber with that gap, a film's efficiency would be 10.9%.", "A first run for the spectrum, which isn't listed, settled in another electronic state. It was repeated from the ground state's saved density, and its time includes finding that density again. That density is from an SCF without the optical output, with a smearing of 0.05 eV, starting moments of up to 2.74 μB (the ground state's reach 2.74) and the setting mixing: {negative_modes: turned}. The listed iterations are the optical run's alone. In a magnet one shift for all transitions is crude, and those within an ion's own shell, which colour many such crystals, are missing. With Pu, spin–orbit coupling could lower the edge by anything from almost nothing to about 1.2 eV, and no value from this spectrum is corrected for that. If p, d or f levels of Pu form a band edge, spin–orbit coupling mixes them, which can brighten a weak or forbidden transition, though not one that parity forbids, and can shrink the spread between polarisations. r²SCAN misplaces the f levels of Pu, so the transitions from or to them are unreliable.", "The remaining notes are on the crystal's structure and ground state.", "The crystal's relaxation began in space group I4/mmm with 8 atoms in the primitive cell, and didn't keep that symmetry.", "The ground state's moments on plutonium are the spins alone, without the orbital moments that spin–orbit coupling brings. The real moments on plutonium, and their order, may be quite different, or they may vanish."]}, "run_times": {"this_property": ["HSE06 single point with band energies, 2 runs (16 atoms, 30 k-points, bands at 5 k-points, spin-polarised): 5.3 to 6.0 min each on 16 vCPUs (Intel Xeon).", "PBEsol+U single point, 2 runs (16 atoms, 15 k-points, spin-polarised): 15 to 17 s each on 4 vCPUs (Intel Xeon).", "PBEsol+U search for the lowest filling of the orbitals (16 atoms, 15 k-points, spin-polarised, light settings): 6.1 min on 4 vCPUs (Intel Xeon).", "r²SCAN single point with independent-particle optics, 2 runs (16 atoms, 192 k-points, spin-polarised): 1.7 min (1 k-point for the optics, 76 empty bands) and 19 min (104 empty bands, k·p interpolation between the k-points) on 16 vCPUs (Intel Xeon).", "Together these used 9.0 vCPU-hours."]}}